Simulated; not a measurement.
{"material": "amorphous SiO₂/largely crystalline HfO₂ with an oxide layer of 75% La and 25% Zr", "family": "dipole layers between amorphous silica and largely crystalline hafnia", "design": {"dopant": "La", "codopant": "Zr", "share": 25}, "added_cations_1e14_per_cm2": {"La": 5.44, "Zr": 1.81}, "method": "Learned potentials made this structure. NEP89 quenched the two films, and PET-MAD relaxed them, and then, with every mass set to 25 u, melted the middle of the stack at 5000 K, held it at 3200 K for 4.5 ps, cooled it to 1400 K in 9 ps and then to 100 K, and relaxed it. r²SCAN at 500 eV (PAW, Γ point, dipole correction) then relaxed it for up to 12 steps, towards 0.12 eV/Å. Atoms tagged 0 stayed where the potentials put them, and those tagged 2 moved as one body. The undoped stacks' and crystalline oxides' values were calculated beforehand in the DFT code, with the same PAW files. A threshold shift is the vacuum step of a blank, which is the same stack with a layer of HfO₂, less this stack's.", "check_against_measurements": "This method missed its check: for six elements, differences between mean shifts were 0.32 V off, where 0.25 was allowed and predicting no change gives 0.44. That supports a large change's direction, and not its size. The other quantities are unchecked. No measured shift was compared for Zr.", "limits": "There is no silicon channel, gate metal or fixed charge, and the layer was put at the interface by hand. The potentials have no explicit long-range electrostatics. PET-MAD's energies favour large dipoles more than r²SCAN's do, so it probably exaggerates differences between layers. The slab's free faces can set its gap. The melt's height is fixed by an assumed volume for each oxide, which the added thickness mostly repeats.", "note": "This is one small glass. Its step scatters from glass to glass by 0.6 to 1.2 V, depending on the layer, so only the mean of many is a prediction. A state's shares are as the DFT code divides it among the atoms, and another division would give other shares.", "zero_of_the_shifts": "The blank only adds HfO₂ to HfO₂, which should shift nothing, yet its vacuum step lies 0.26 ± 0.05 V from that of the stack with no layer, for an unknown cause. So the zero of these shifts is unsure by about that much, and those from the blank were mostly more negative than the measured ones.", "threshold_shift_of_all_cells_V": {"mean": -0.582, "standard_error": 0.071, "cells": 128, "mean_from_the_stack_with_no_layer": -0.317}, "r2SCAN": {"vacuum_step_hafnia_less_silica_eV": -0.742, "slab_gap_eV": 4.432, "highest_filled_state_shares": {"O": 0.95, "Si": 0.0, "Hf": 0.05, "La": 0.0, "Zr": 0.0}, "lowest_empty_state_shares": {"O": 0.47, "Si": 0.06, "Hf": 0.06, "La": 0.22, "Zr": 0.2}, "threshold_shift_V": -0.609, "largest_force_left_eV_per_angstrom": 0.092, "dopants": {"La": {"effective_coordination_number": 5.16, "oxygen_bond_angstrom": 2.405, "share_of_its_oxygens_on_Si": 0.65, "share_of_its_oxygens_on_Hf": 0.3}, "Zr": {"effective_coordination_number": 4.45, "oxygen_bond_angstrom": 2.033, "share_of_its_oxygens_on_Si": 0.22, "share_of_its_oxygens_on_Hf": 0.44}}, "Si_O_Si_bridges": 41, "oxygens_on_one_Si": 14, "O_O_bonds": 0}, "structure_from_the_learned_potentials": {"cell_angstrom": [10.5, 10.5, 29.0], "elements": "O O O O Si O O Si O Si O Si O O O O O Si Si O O Si Si Si O Si O O O Si O O O Si Si O O O Si O Si O O Si O Si O O Si O O O O O Si O O O O O O Si O Si Si O O O Si O O Si O O Hf O O O O O Hf O Hf Hf O O O Hf Hf O Hf Hf O O Hf Hf O O O O O O O O O Hf O O Hf Hf O O O O O O O Hf O O O Hf Hf Hf O Hf Hf O O O Hf O O O Hf O O O Hf O Hf O Hf O O La O O La O Zr O Zr O La O O O La La O O La O O", "tags": "111010101100111010101010011111110101000001110000000000011001110011110001112212122212112122222111111122121221212212112121112111222212211221112122111111111111111111111", "positions_angstrom": [[3.221, 5.501, 11.624], [7.73, 8.323, 9.552], [1.864, 1.313, 15.493], [5.884, 2.443, 5.384], [2.097, 2.905, 15.835], [0.564, 1.267, 5.299], [3.517, 3.23, 16.626], [8.22, 1.629, 8.184], [8.779, 6.016, 9.219], [4.07, 5.059, 10.34], [4.979, 0.571, 7.149], [3.121, 4.092, 7.566], [7.174, 7.403, 11.994], [0.617, 9.13, 9.786], [0.979, 10.372, 12.246], [8.508, 2.124, 5.144], [9.937, 2.735, 11.899], [9.2, 8.319, 5.761], [1.392, 8.02, 8.906], [8.0, 7.351, 5.155], [5.667, 1.198, 9.516], [5.835, 0.018, 8.402], [7.75, 8.651, 11.184], [1.862, 1.843, 8.661], [3.276, 1.653, 5.515], [4.416, 7.699, 8.944], [8.585, 2.095, 9.682], [3.253, 4.899, 8.955], [1.28, 7.85, 12.011], [5.761, 0.174, 12.626], [10.411, 4.096, 9.667], [9.282, 8.995, 11.633], [7.012, 6.582, 7.432], [10.152, 5.65, 10.005], [3.934, 6.487, 6.053], [2.948, 8.122, 9.53], [9.583, 1.3, 7.38], [5.411, 6.386, 5.359], [4.66, 1.943, 6.333], [0.157, 7.94, 5.112], [6.974, 6.236, 5.831], [1.904, 3.68, 14.413], [3.154, 1.848, 9.665], [10.001, 2.656, 10.306], [1.915, 0.639, 7.569], [9.534, 1.0, 5.777], [1.792, 3.168, 7.698], [2.84, 7.321, 5.194], [8.152, 7.243, 8.392], [7.395, 0.229, 7.996], [2.162, 9.77, 5.308], [4.149, 7.168, 7.495], [7.429, 4.682, 5.512], [3.195, 5.057, 6.278], [1.643, 8.293, 5.691], [4.869, 3.624, 10.597], [0.822, 6.551, 9.296], [9.048, 9.944, 5.51], [7.467, 2.858, 7.426], [9.976, 5.788, 11.606], [4.934, 6.522, 9.991], [4.584, 1.992, 10.41], [4.41, 3.12, 7.423], [1.981, 0.748, 5.924], [7.31, 2.091, 14.71], [0.643, 1.678, 9.687], [5.299, 9.064, 8.895], [6.411, 1.116, 13.762], [7.337, 3.072, 5.818], [9.196, 7.953, 7.364], [1.437, 8.235, 7.288], [0.405, 9.1, 11.439], [5.944, 6.309, 14.269], [0.397, 8.525, 20.14], [2.185, 0.557, 23.46], [0.433, 6.956, 23.885], [9.783, 5.33, 14.584], [2.188, 9.804, 21.876], [9.1, 0.953, 17.789], [5.686, 9.811, 21.873], [9.184, 0.559, 23.458], [5.686, 7.284, 22.074], [9.094, 9.868, 19.695], [5.685, 0.561, 23.457], [8.999, 3.558, 18.031], [10.308, 9.714, 15.167], [5.685, 2.034, 22.067], [9.873, 5.344, 16.585], [7.436, 8.398, 22.356], [7.436, 4.516, 23.83], [5.685, 5.811, 23.461], [0.437, 3.144, 22.358], [3.936, 4.515, 23.833], [0.272, 0.571, 19.775], [9.144, 4.613, 19.81], [0.22, 2.195, 18.447], [7.167, 3.614, 14.165], [5.31, 6.627, 19.264], [2.946, 7.372, 14.125], [4.982, 9.444, 13.39], [0.435, 4.514, 23.83], [9.186, 7.279, 22.064], [7.527, 0.705, 19.79], [7.438, 6.958, 23.883], [7.483, 8.607, 20.224], [7.436, 3.148, 22.356], [2.185, 7.277, 22.07], [5.564, 6.869, 16.852], [3.934, 8.396, 22.36], [7.342, 2.206, 18.316], [7.436, 9.766, 23.831], [0.434, 9.763, 23.827], [5.562, 1.204, 18.301], [2.185, 2.027, 22.069], [2.141, 1.554, 18.411], [4.116, 3.591, 20.136], [3.933, 6.957, 23.888], [5.774, 4.847, 19.863], [9.186, 2.03, 22.069], [0.541, 7.014, 16.523], [5.821, 3.786, 18.143], [4.101, 7.883, 18.166], [3.935, 3.147, 22.358], [7.196, 7.375, 18.314], [8.737, 1.314, 14.832], [2.196, 10.289, 19.771], [2.185, 5.807, 23.462], [5.685, 4.562, 21.875], [3.935, 1.707, 23.884], [3.937, 9.765, 23.834], [3.988, 2.406, 18.562], [7.434, 1.708, 23.882], [9.183, 9.807, 21.873], [7.413, 3.37, 20.172], [5.675, 10.221, 19.806], [9.186, 4.556, 21.872], [0.435, 1.705, 23.888], [0.199, 3.265, 20.116], [0.972, 7.382, 18.486], [3.889, 8.822, 20.062], [9.185, 5.81, 23.456], [7.242, 9.009, 15.492], [0.436, 8.393, 22.356], [2.188, 4.556, 21.877], [2.108, 9.136, 18.057], [5.707, 4.646, 15.928], [2.678, 6.517, 18.434], [4.065, 8.827, 16.288], [1.284, 5.666, 13.288], [8.06, 6.038, 16.898], [8.761, 10.063, 16.181], [0.815, 3.454, 16.803], [5.543, 8.086, 15.106], [6.813, 9.98, 11.565], [7.977, 5.552, 13.031], [4.681, 1.145, 11.817], [7.622, 5.92, 19.69], [3.902, 0.843, 20.044], [3.636, 7.875, 12.094], [1.991, 9.138, 15.483], [6.855, 2.244, 16.267], [8.88, 8.746, 17.954], [0.292, 1.481, 13.636], [5.914, 9.021, 18.253], [10.268, 5.808, 18.71]]}, "structure_after_r2SCAN": {"cell_angstrom": [10.5, 10.5, 29.0], "elements": "O O O O Si O O Si O Si O Si O O O O O Si Si O O Si Si Si O Si O O O Si O O O Si Si O O O Si O Si O O Si O Si O O Si O O O O O Si O O O O O O Si O Si Si O O O Si O O Si O O Hf O O O O O Hf O Hf Hf O O O Hf Hf O Hf Hf O O Hf Hf O O O O O O O O O Hf O O Hf Hf O O O O O O O Hf O O O Hf Hf Hf O Hf Hf O O O Hf O O O Hf O O O Hf O Hf O Hf O O La O O La O Zr O Zr O La O O O La La O O La O O", "tags": "111010101100111010101010011111110101000001110000000000011001110011110001112212122212112122222111111122121221212212112121112111222212211221112122111111111111111111111", "positions_angstrom": [[3.206, 5.459, 11.586], [7.742, 8.341, 9.525], [1.871, 1.272, 15.319], [5.884, 2.443, 5.384], [2.084, 2.867, 15.633], [0.564, 1.267, 5.299], [3.5, 3.214, 16.396], [8.22, 1.629, 8.184], [8.772, 6.009, 9.2], [4.074, 5.051, 10.312], [4.979, 0.571, 7.149], [3.121, 4.092, 7.566], [7.234, 7.462, 11.964], [0.612, 9.128, 9.748], [1.063, 10.396, 12.156], [8.508, 2.124, 5.144], [9.915, 2.834, 11.826], [9.2, 8.319, 5.761], [1.396, 8.017, 8.892], [8.0, 7.351, 5.155], [5.669, 1.218, 9.489], [5.835, 0.018, 8.402], [7.777, 8.709, 11.145], [1.862, 1.843, 8.661], [3.276, 1.653, 5.515], [4.422, 7.7, 8.935], [8.566, 2.098, 9.68], [3.243, 4.909, 8.942], [1.245, 7.861, 11.998], [5.724, 0.156, 12.529], [10.396, 4.09, 9.539], [9.294, 9.119, 11.589], [7.012, 6.582, 7.432], [10.173, 5.635, 9.926], [3.934, 6.487, 6.053], [2.95, 8.123, 9.51], [9.583, 1.3, 7.38], [5.411, 6.386, 5.359], [4.66, 1.943, 6.333], [0.157, 7.94, 5.112], [6.974, 6.236, 5.831], [1.901, 3.595, 14.187], [3.148, 1.873, 9.656], [9.992, 2.684, 10.244], [1.915, 0.639, 7.569], [9.534, 1.0, 5.777], [1.792, 3.168, 7.698], [2.84, 7.321, 5.194], [8.152, 7.243, 8.392], [7.395, 0.229, 7.996], [2.162, 9.77, 5.308], [4.149, 7.168, 7.495], [7.429, 4.682, 5.512], [3.195, 5.057, 6.278], [1.643, 8.293, 5.691], [4.896, 3.636, 10.549], [0.839, 6.537, 9.23], [9.048, 9.944, 5.51], [7.467, 2.858, 7.426], [10.022, 5.778, 11.518], [4.939, 6.512, 9.97], [4.586, 2.011, 10.375], [4.41, 3.12, 7.423], [1.981, 0.748, 5.924], [7.278, 2.088, 14.526], [0.636, 1.68, 9.678], [5.3, 9.065, 8.894], [6.351, 1.05, 13.698], [7.337, 3.072, 5.818], [9.196, 7.953, 7.364], [1.437, 8.235, 7.288], [0.421, 9.127, 11.401], [5.869, 6.251, 14.026], [0.348, 8.533, 19.871], [2.137, 0.575, 23.192], [0.385, 6.974, 23.616], [9.734, 5.192, 14.394], [2.141, 9.822, 21.608], [9.051, 0.949, 17.548], [5.638, 9.829, 21.604], [9.136, 0.576, 23.19], [5.638, 7.302, 21.805], [9.063, 9.872, 19.446], [5.637, 0.579, 23.188], [8.973, 3.577, 17.767], [10.296, 9.734, 14.973], [5.637, 2.052, 21.798], [9.812, 5.308, 16.387], [7.389, 8.416, 22.088], [7.388, 4.533, 23.561], [5.637, 5.828, 23.193], [0.389, 3.161, 22.09], [3.889, 4.533, 23.564], [0.229, 0.581, 19.531], [9.102, 4.625, 19.555], [0.181, 2.191, 18.209], [7.1, 3.565, 13.896], [5.262, 6.643, 19.033], [2.996, 7.299, 14.018], [4.928, 9.418, 13.242], [0.388, 4.531, 23.561], [9.138, 7.297, 21.795], [7.494, 0.711, 19.55], [7.391, 6.976, 23.615], [7.435, 8.618, 19.958], [7.388, 3.166, 22.087], [2.138, 7.294, 21.802], [5.52, 6.821, 16.621], [3.886, 8.414, 22.092], [7.307, 2.214, 18.09], [7.388, 9.784, 23.563], [0.386, 9.781, 23.558], [5.544, 1.202, 18.049], [2.138, 2.044, 21.8], [2.103, 1.558, 18.184], [4.072, 3.594, 19.89], [3.886, 6.974, 23.62], [5.727, 4.858, 19.602], [9.139, 2.047, 21.8], [0.496, 6.969, 16.232], [5.759, 3.789, 17.9], [4.049, 7.873, 17.934], [3.887, 3.165, 22.09], [7.152, 7.372, 18.059], [8.704, 1.326, 14.65], [2.154, 10.3, 19.508], [2.137, 5.825, 23.193], [5.637, 4.58, 21.606], [3.887, 1.724, 23.616], [3.889, 9.783, 23.565], [3.964, 2.394, 18.335], [7.386, 1.726, 23.613], [9.135, 9.825, 21.605], [7.374, 3.383, 19.912], [5.651, 10.217, 19.538], [9.138, 4.574, 21.604], [0.388, 1.723, 23.619], [0.152, 3.276, 19.858], [0.906, 7.405, 18.18], [3.839, 8.833, 19.798], [9.137, 5.827, 23.187], [7.235, 8.945, 15.261], [0.388, 8.411, 22.087], [2.14, 4.573, 21.609], [2.052, 9.153, 17.784], [5.592, 4.594, 15.664], [2.605, 6.527, 18.161], [4.053, 8.82, 16.072], [1.268, 5.663, 13.245], [8.034, 6.059, 16.655], [8.725, 10.026, 15.958], [0.799, 3.423, 16.567], [5.527, 8.025, 14.915], [6.803, 10.018, 11.47], [7.972, 5.488, 12.842], [4.653, 1.161, 11.767], [7.574, 5.918, 19.412], [3.875, 0.841, 19.787], [3.642, 7.825, 12.009], [2.01, 9.208, 15.234], [6.82, 2.309, 16.06], [8.864, 8.737, 17.708], [0.27, 1.516, 13.497], [5.876, 9.018, 17.984], [10.244, 5.817, 18.479]]}, "run_times": ["melt and quench of 2 cells with the learned potential PET-MAD, 64 runs (165 atoms): 2,070 to 5,464 s each on 4 vCPUs (AMD EPYC, Intel Xeon).", "r²SCAN relaxation, 128 runs (165 atoms): 116 to 907 s each on 16 vCPUs (AMD EPYC, Intel Xeon).", "HSE06 single point, 4 runs (165 atoms): 551 to 879 s each on 16 vCPUs (AMD EPYC, Intel Xeon)."]}